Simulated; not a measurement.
{"formula": "Li2TlNpO6", "space_group": "R3", "property": "band gap", "method": {"name": "HSE06, without phonons or spin–orbit coupling, but for the values that name the coupling", "program": "dft", "known_error": "In our three tests on gaps that end in an empty f level, HSE06 without spin–orbit coupling lay 0 to 1.1 eV above the measured optical gap."}, "notes": ["The change that spin–orbit coupling makes to the gap is from HSE06 made self-consistent with it.", "Coordinates of k are in the reciprocal axes of the conventional cell."], "structure": {"cell": {"a": 5.347, "c": 14.647}, "sites": [["Li", "3a", 0, 0, 0], ["Li", "3a", 0, 0, 0.4819], ["Tl", "3a", 0, 0, 0.2098], ["Np", "3a", 0, 0, 0.7034], ["O", "9b", 0.0074, 0.7047, 0.6199], ["O", "9b", 0.005, 0.3563, 0.4426]], "relaxed_in": "r²SCAN", "starting_structure": "a calculated one from the Alexandria database"}, "values": {"band_gap_eV": 2.37, "gap_type": "indirect", "valence_top_at": "zone-boundary point k = (0.5, 0, 0.5)", "conduction_bottom_at": "zone-boundary point k = (0, 0, 1.5)", "least_direct_gap_eV": 2.61, "least_direct_gap_at": "zone-boundary point k = (0, 0, 1.5)", "band_gap_with_spin_orbit_eV": 2.24, "least_direct_gap_with_spin_orbit_eV": 2.29}, "ground_state": {"method": "r²SCAN", "program": "dft", "energy_above_hull_meV_per_atom": 90, "band_gap_eV": 1.17, "band_gap_with_spin_orbit_eV": 0.89, "magnetic_order": "none"}, "run_times": {"this_property": ["HSE06 single point with band energies, 2 runs (10 atoms, bands at 4 k-points): 14 s (3×3×3 k-mesh) and 90 s (5×5×5 k-mesh) on 16 vCPUs.", "HSE06+SOC single point with band energies (10 atoms, 3×3×3 k-mesh, bands at 4 k-points): 53 s on 16 vCPUs (AMD EPYC).", "Together these used 42 vCPU-minutes."]}}